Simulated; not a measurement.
{"formula": "Ag2Zr(SeO3)2F2", "space_group": "Cmce", "property": "electric field gradients and quadrupole couplings", "method": {"name": "r²SCAN", "program": "dft", "known_error": "In our tests on 74 crystals, 83 quadrupole couplings of various elements lay typically 10% from the measured ones, and within 25% four times in five, though small ones can be far off."}, "notes": ["The gradients are for atoms at rest. Vzz is the tensor's principal value of largest size. A coupling is the size of eQVzz/h, for the isotope's tabulated quadrupole moment Q (Stone, IAEA, INDC(NDS)-0833, 2021). A site's number counts its element's sites in the structure's order.", "The remaining notes are on the crystal's structure and ground state.", "r²SCAN puts Cu's and Ag's filled d levels too high, so such a compound's gap is typically 0.8 to 1.5 eV too narrow, and can close."], "structure": {"cell": {"a": 7.404, "b": 31.432, "c": 6.29}, "sites": [["Ag", "8d", 0.2204, 0, 0], ["Ag", "8e", 0.25, 0.2328, 0.25], ["Zr", "8e", 0.25, 0.1193, 0.25], ["Se", "8f", 0, 0.0756, 0.6623], ["Se", "8f", 0, 0.182, 0.8721], ["O", "8f", 0, 0.0243, 0.7364], ["O", "8f", 0, 0.2353, 0.9161], ["O", "16g", 0.183, 0.0741, 0.491], ["O", "16g", 0.1823, 0.1685, 0.0259], ["F", "8f", 0, 0.0933, 0.1215], ["F", "8f", 0, 0.1453, 0.3869]], "relaxed_in": "r²SCAN", "starting_structure": "a measured one from the Crystallography Open Database"}, "values": {"sites": {"Ag1": {"Vzz_1e21_V_per_m2": 6.84, "asymmetry": 0.59}, "Ag2": {"Vzz_1e21_V_per_m2": -5.08, "asymmetry": 0.25}, "Zr": {"Vzz_1e21_V_per_m2": -1.97, "asymmetry": 0.13, "isotope": "91Zr", "quadrupole_coupling_size_MHz": 8.38, "highest_NQR_line_MHz": 2.51}, "Se1": {"Vzz_1e21_V_per_m2": -35.7, "asymmetry": 0.23}, "Se2": {"Vzz_1e21_V_per_m2": -35.0, "asymmetry": 0.25}, "O1": {"Vzz_1e21_V_per_m2": 14.1, "asymmetry": 0.22, "Vzz_axis": "towards a neighbouring Se", "isotope": "17O", "quadrupole_coupling_size_MHz": 8.73, "highest_NQR_line_MHz": 2.6}, "O2": {"Vzz_1e21_V_per_m2": 12.6, "asymmetry": 0.37, "Vzz_axis": "towards a neighbouring Se", "isotope": "17O", "quadrupole_coupling_size_MHz": 7.8, "highest_NQR_line_MHz": 2.28}, "O3": {"Vzz_1e21_V_per_m2": 12.7, "asymmetry": 0.32, "Vzz_axis": "towards a neighbouring Se", "isotope": "17O", "quadrupole_coupling_size_MHz": 7.86, "highest_NQR_line_MHz": 2.31}, "O4": {"Vzz_1e21_V_per_m2": 13.0, "asymmetry": 0.27, "Vzz_axis": "towards a neighbouring Se", "isotope": "17O", "quadrupole_coupling_size_MHz": 8.06, "highest_NQR_line_MHz": 2.39}, "F1": {"Vzz_1e21_V_per_m2": 6.55, "asymmetry": 0.35}, "F2": {"Vzz_1e21_V_per_m2": 6.29, "asymmetry": 0.25}}}, "ground_state": {"method": "r²SCAN", "program": "dft", "energy_above_hull_meV_per_atom": 0, "magnetic_order": "none"}, "notes_on_the_results": {"notes": ["By Löwdin's projections, O1's p orbital along the axis of Vzz holds 1.39 electrons, and the two across it 1.79 each on average; O3's p orbital along the axis of Vzz holds 1.42 electrons, and the two across it 1.78 each on average; O4's p orbital along the axis of Vzz holds 1.41 electrons, and the two across it 1.78 each on average. These counts move charge from anions to cations, so they compare only between sites with like neighbours, and to about 0.03 electron. In our tests such counts followed large changes of a gradient, but not always those of about 10%."]}, "run_times": {"this_property": ["r²SCAN single point with electric field gradients (52 atoms, 60 k-points): 36 s on 16 vCPUs (AMD EPYC).", "r²SCAN single point (52 atoms, 60 k-points): 56 s on 16 vCPUs (AMD EPYC).", "Together these used 25 vCPU-minutes."]}}